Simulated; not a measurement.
{"series": "dissociative adsorption, as the site changes (reaction: Zn(C₂H₅)₂(g) → ZnC₂H₅* + C₂H₅*; crystal: InAs; face: (001)-β2(2×4); cover of the other sites: none)", "what_changes": "the site", "about": "These values are gathered from the members' own records, and the series may have further members that aren't given here. A pair of members is compared in the methods that have both. The methods disagree on it if two put it in opposite orders, each by more than any stated margin, and it's otherwise too close to tell if one is within that margin. Signs are counted likewise. A percentage is null where the mean size is within the margin. Agreement between methods doesn't show that they're right.", "quantities": [{"quantity": "the adsorption energy, in eV", "methods_and_checks": ["Plane-wave PAW DFT on slabs in the DFT code, with no zero-point terms. A learned potential proposed the structures, r²SCAN+rVV10 converged them, and any other method is a single point on those. This sort of step missed our check against measurements. Against 3 measured activation energies of hydrides' and HCl's sticking on Si(001) and Ge(001), with zero-point terms added and the lowest of our mechanisms for each, r²SCAN+rVV10 was off by 0.33 eV on average (98% of their mean size), and too low in each. On the same structures the error was 0.26 eV (77%) in HSE06-D3(BJ), 0.21 eV (62%) in rev-vdW-DF2, 0.19 eV (57%) in RPBE. An apparent activation energy of sticking is only a rough measure of the saddle's energy from the gas. RPBE has no dispersion term, so can put a state that dispersion binds, as it does a large adsorbed molecule, far too high. The methods' agreement is therefore also counted without it."], "members": [{"member": "at a threefold atom at the trench's edge and the dimer atom that it bears (bare In and bare As)", "r²SCAN+rVV10": -1.09, "HSE06-D3(BJ)": -1.25, "rev-vdW-DF2": -0.79, "RPBE": 0.34}, {"member": "at the two atoms of one dimer (bare As and bare As)", "note": "Its own record lists a doubt.", "r²SCAN+rVV10": -1.0, "HSE06-D3(BJ)": -1.14, "rev-vdW-DF2": -0.64, "RPBE": 0.51}], "agreement": {"margin": 0.03, "all methods but RPBE": {"on_each_member's_sign": {"agree": 2, "disagree": 0}, "on_each_pair's_order": {"agree": 1, "disagree": 0}}, "all methods": {"on_each_member's_sign": {"agree": 0, "disagree": 2}, "on_each_pair's_order": {"agree": 1, "disagree": 0}}, "HSE06-D3(BJ) against r²SCAN+rVV10": {"on_each_member's_sign": {"agree": 2, "disagree": 0}, "on_each_pair's_order": {"agree": 1, "disagree": 0}, "mean_difference": -0.15, "mean_absolute_difference_as_percent_of_the_mean_size": 14.4, "mean_absolute_difference_in_changes_between_members_as_percent_of_their_mean_size": 22.2}, "rev-vdW-DF2 against r²SCAN+rVV10": {"on_each_member's_sign": {"agree": 2, "disagree": 0}, "on_each_pair's_order": {"agree": 1, "disagree": 0}, "mean_difference": 0.33, "mean_absolute_difference_as_percent_of_the_mean_size": 31.6, "mean_absolute_difference_in_changes_between_members_as_percent_of_their_mean_size": 66.7}, "RPBE against r²SCAN+rVV10": {"on_each_member's_sign": {"agree": 0, "disagree": 2}, "on_each_pair's_order": {"agree": 1, "disagree": 0}, "mean_difference": 1.47, "mean_absolute_difference_as_percent_of_the_mean_size": 140.7, "mean_absolute_difference_in_changes_between_members_as_percent_of_their_mean_size": 88.9}}}, {"quantity": "the reaction energy, in eV", "methods_and_checks": ["Plane-wave PAW DFT on slabs in the DFT code, with no zero-point terms. A learned potential proposed the structures, r²SCAN+rVV10 converged them, and any other method is a single point on those. This sort of step missed our check against measurements. Against 3 measured activation energies of hydrides' and HCl's sticking on Si(001) and Ge(001), with zero-point terms added and the lowest of our mechanisms for each, r²SCAN+rVV10 was off by 0.33 eV on average (98% of their mean size), and too low in each. On the same structures the error was 0.26 eV (77%) in HSE06-D3(BJ), 0.21 eV (62%) in rev-vdW-DF2, 0.19 eV (57%) in RPBE. An apparent activation energy of sticking is only a rough measure of the saddle's energy from the gas. RPBE has no dispersion term, so can put a state that dispersion binds, as it does a large adsorbed molecule, far too high. The methods' agreement is therefore also counted without it."], "members": [{"member": "at a threefold atom at the trench's edge and the dimer atom that it bears (bare In and bare As)", "r²SCAN+rVV10": -1.21, "HSE06-D3(BJ)": -1.42, "rev-vdW-DF2": -0.96, "RPBE": -0.39}, {"member": "at the two atoms of one dimer (bare As and bare As)", "note": "Its own record lists a doubt.", "r²SCAN+rVV10": -1.53, "HSE06-D3(BJ)": -1.71, "rev-vdW-DF2": -1.16, "RPBE": -0.23}], "agreement": {"margin": 0.03, "all methods but RPBE": {"on_each_member's_sign": {"agree": 2, "disagree": 0}, "on_each_pair's_order": {"agree": 1, "disagree": 0}}, "all methods": {"on_each_member's_sign": {"agree": 2, "disagree": 0}, "on_each_pair's_order": {"agree": 0, "disagree": 1}}, "HSE06-D3(BJ) against r²SCAN+rVV10": {"on_each_member's_sign": {"agree": 2, "disagree": 0}, "on_each_pair's_order": {"agree": 1, "disagree": 0}, "mean_difference": -0.195, "mean_absolute_difference_as_percent_of_the_mean_size": 14.2, "mean_absolute_difference_in_changes_between_members_as_percent_of_their_mean_size": 9.4}, "rev-vdW-DF2 against r²SCAN+rVV10": {"on_each_member's_sign": {"agree": 2, "disagree": 0}, "on_each_pair's_order": {"agree": 1, "disagree": 0}, "mean_difference": 0.31, "mean_absolute_difference_as_percent_of_the_mean_size": 22.6, "mean_absolute_difference_in_changes_between_members_as_percent_of_their_mean_size": 37.5}, "RPBE against r²SCAN+rVV10": {"on_each_member's_sign": {"agree": 2, "disagree": 0}, "on_each_pair's_order": {"agree": 0, "disagree": 1}, "mean_difference": 1.06, "mean_absolute_difference_as_percent_of_the_mean_size": 77.4, "mean_absolute_difference_in_changes_between_members_as_percent_of_their_mean_size": 150.0}}}]}